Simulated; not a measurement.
{"formula": "Ca4P6O19", "space_group": "P-1", "property": "band gap under pressure", "method": {"name": "r²SCAN, from cells of slightly less and more volume with the shape and atoms relaxed, at 0 K", "program": "dft", "known_error": "In our tests of r²SCAN on nine mostly stiff crystals without moments, the gap's dE/d ln V was on average 1.0 eV from the measured one and its dE/dP 7 meV per GPa, though a soft crystal's error per GPa can be many times that."}, "notes": ["The remaining notes are on the crystal's structure and ground state.", "The gap in r²SCAN is typically 20 to 30% too narrow, by our tests."], "values": {"gap_slope_with_pressure_meV_per_GPa": 63.7, "gap_slope_with_log_volume_eV": -4.36, "least_direct_gap_slope_with_log_volume_eV": -4.33, "hydrostatic_bulk_modulus_GPa": 68.5}, "structure": {"cell": {"a": 6.872, "b": 9.173, "c": 12.82, "alpha": 109.59, "beta": 99.91, "gamma": 91.63}, "sites": [["Ca", "2i", 0.0264, 0.1837, 0.1478], ["Ca", "2i", 0.0986, 0.6484, 0.3338], ["Ca", "2i", 0.1878, 0.0094, 0.6348], ["Ca", "2i", 0.3537, 0.8716, 0.1223], ["P", "2i", 0.125, 0.1875, 0.88], ["P", "2i", 0.2049, 0.6307, 0.6212], ["P", "2i", 0.2728, 0.0526, 0.3754], ["P", "2i", 0.2857, 0.4621, 0.0923], ["P", "2i", 0.3733, 0.3314, 0.5833], ["P", "2i", 0.465, 0.759, 0.8496], ["O", "2i", 0.0023, 0.1172, 0.9436], ["O", "2i", 0.0061, 0.7753, 0.2126], ["O", "2i", 0.0496, 0.5941, 0.6795], ["O", "2i", 0.1113, 0.0958, 0.2973], ["O", "2i", 0.1286, 0.4324, 0.1523], ["O", "2i", 0.1601, 0.7245, 0.5462], ["O", "2i", 0.1792, 0.9681, 0.4417], ["O", "2i", 0.2197, 0.2677, 0.6307], ["O", "2i", 0.2404, 0.35, 0.9652], ["O", "2i", 0.2891, 0.0892, 0.8369], ["O", "2i", 0.2887, 0.477, 0.5504], ["O", "2i", 0.3066, 0.8138, 0.9163], ["O", "2i", 0.3355, 0.6204, 0.0943], ["O", "2i", 0.3502, 0.1336, 0.1202], ["O", "2i", 0.3892, 0.2156, 0.4635], ["O", "2i", 0.3902, 0.7255, 0.7181], ["O", "2i", 0.4241, 0.6185, 0.3492], ["O", "2i", 0.4378, 0.9725, 0.3201], ["O", "2i", 0.4901, 0.4047, 0.1422]], "relaxed_in": "r²SCAN", "starting_structure": "a calculated one from the Materials Project"}, "ground_state": {"method": "r²SCAN", "program": "dft", "energy_above_hull_meV_per_atom": 1, "band_gap_eV": 6.28, "magnetic_order": "none"}, "notes_on_the_results": {"notes": ["With 2% less and more volume (steps of 0.02 in ln V), and the shape and atoms relaxed, the pressure changes by +1.43 and −1.31 GPa, which is a bulk modulus of 68.5 GPa. Each 1% of volume changes a by 0.34%, b by 0.32% and c by 0.31%, and the angles too.", "The r²SCAN gap changes by +87 meV when squeezed and by −87 meV when stretched, so dE/d ln V is −4.36 eV and dE/dP is 63.7 meV per GPa.", "The least direct gap changes by +87 meV when squeezed and by −86 meV when stretched, so its dE/d ln V is −4.33 eV and its dE/dP is 63.2 meV per GPa."]}, "run_times": {"this_property": ["r²SCAN relaxation in a fixed cell, 9 runs (58 atoms, 60 k-points): from 65 s (5 steps) to 2.2 min (8 steps) on 16 vCPUs (AMD EPYC), summing to 16 min.", "r²SCAN single point with band energies, 3 runs (58 atoms, 18 k-points): from 37 s to 43 s (both of those: bands at 44 k-points) on 16 vCPUs (AMD EPYC), summing to 2.0 min.", "Together these used 4.9 vCPU-hours."]}}